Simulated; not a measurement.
{"fragment": "CH2CCH2", "formula": "C3H4", "face": "IrAl(110)", "about": "Part of a network of reactions for the thermal atomic layer deposition of IrAl on itself. The slab was cut from the crystal at rev-vdW-DF2's lattice (a = 3.006 Å), and is 6.5 Å thick, with its lowest 50% of atoms held and Al and Ir outermost. In rev-vdW-DF2 it had the lowest surface energy, by only 1 to 3%, of 8 endings of 5 low-index faces that aren't polar, each in its smallest cell, at chemical potentials midway between those of the film's equilibria with its two neighbouring solids. In rev-vdW-DF2's tests of this slab with Cl, CO and an adatom, a finer k-mesh than the energies' moved an energy of adsorption by up to 0.04 eV (2.2%), a wider cell (where the site was the same) by 0.02 eV (1.0%), and more held layers by 0.08 eV (4.1%), where the percentages are of those energies' mean size.", "method": "Plane-wave PAW DFT. rev-vdW-DF2 made the structures and vibrations, from starts that learned potentials proposed, and r²SCAN+rVV10, optB88-vdW and RPBE are single points on those structures. optB88-vdW is close kin to rev-vdW-DF2, so their agreement shows little, and RPBE has no dispersion, so it binds large fragments too weakly. A star marks what is adsorbed. Each fragment is alone in its cell on a clean face, where a film that grows is crowded and rough. Energies are electronic, with no zero-point energy unless they say so. The slab is Al32Ir32, with its lowest 32 atoms held, in a cell of 1.02 nm² by 22.5 Å, with a dipole correction. Its k-mesh is 2×2 shifted for structures and 3×3 for energies, which are extrapolated from a Gaussian smearing of 0.2 eV. Each energy had a search for lower electronic states. rev-vdW-DF2's also tested for a magnet, and the other methods have spin only where it found one. Free molecules and solids were relaxed in rev-vdW-DF2 too, in cells and meshes of their own, and each method has one cutoff for them and the slab. Atoms count as bonded within 1.22 times the sum of their covalent radii plus 0.1 Å, and hollows of different stacking aren't told apart. Wavenumbers are with the slab held still, so by the reduced mass the stretch of a bond to one of its atoms is too low, by up to about half where that atom is much the lighter.", "search": "The learned potential PET-MAD relaxed 112 starts, which were made by docking it at random sites. It then tried 64 changes to the lowest. Another learned potential relaxed 144 more starts. DFT relaxed 5 of the proposed structures.", "known_errors": ["Against 9 binding energies of H, O and small molecules on Ru, Rh and Ir, derived from measurements, the mean absolute error was 0.33 eV (29% of the mean size) in rev-vdW-DF2, 0.49 (43%) in r²SCAN+rVV10, 0.33 (29%) in optB88-vdW and 0.29 (25%) in RPBE. In rev-vdW-DF2, all of them were too strong. RPBE's error is mostly that of NH₃ and two alkanes, which it binds too weakly or not at all. In rev-vdW-DF2, 7 differences between them of over 0.2 eV (0.61 on average) were 25% off, and 100% had the right sign. So rev-vdW-DF2 missed our pass mark (0.2 eV and 25%, with differences under 50% off and 85% right in sign). Trends between faces are barely tested. No measured case had a halogen, a precursor or a large ligand, or was on Mo or a compound.", "A random 75 early fragments were searched again, about three times as hard and from another seed. In rev-vdW-DF2 that found a state over 0.1 eV lower (3% of a mean formation energy) in 6 of them, by at most 0.8 eV. The larger ones among them had had about 50 to 65 starts on PET-MAD, where later ones have 112."], "first_starts_that_became_something_else_on_PET-MAD": {"cyclo[CCH2CH2]*": 1}, "adsorption_energy_eV": {"reaction": "CH2CCH2(g) → CH2CCH2*", "rev-vdW-DF2": -1.8, "r²SCAN+rVV10": -2.01, "optB88-vdW": -1.72, "RPBE": -0.81, "range": "1.20 eV, 76% of their mean size (0.29 eV without RPBE)", "signs": "agree"}, "formation_energy_eV": {"reaction": "3 CH4(g) → CH2CCH2* + 4 H2(g)", "rev-vdW-DF2": 2.91, "r²SCAN+rVV10": 3.19, "optB88-vdW": 2.93, "RPBE": 4.03, "range": "1.12 eV, 34% of their mean size (0.28 eV without RPBE)", "signs": "agree"}, "desorption": {"about": "Whole, by detailed balance with an ideal gas, assuming that every collision sticks with no barrier, on 15 sites a nm². It may react sooner. The adsorbate's atoms vibrate harmonically on a rigid slab, with imaginary modes and those under 50 cm⁻¹ raised to that, which understates the entropy of what is loosely bound.", "°C": [200, 300, 400], "rev-vdW-DF2_zero_point_change_on_adsorbing_eV": 0.09, "free_energy_of_adsorption_at_10_Pa_eV": {"rev-vdW-DF2": [-0.44, -0.17, 0.1], "r²SCAN+rVV10": [-0.65, -0.38, -0.11], "optB88-vdW": [-0.36, -0.09, 0.18], "RPBE": [0.54, 0.81, 1.08]}, "log10_rate_constant_per_s": {"rev-vdW-DF2": [-0.6, 2.6, 4.8], "r²SCAN+rVV10": [-2.8, 0.7, 3.2], "optB88-vdW": [0.2, 3.3, 5.4], "RPBE": [9.9, 11.2, 12.1], "range": [12.7, 10.5, 8.9], "range_without_RPBE": [3.0, 2.6, 2.2]}}, "in_rev-vdW-DF2": {"bonded": "C to 1 Ir (×2); C to 1 Al", "bonds_to_the_slab_Å": {"C1–Ir(s)": [2.18], "C4–Al(s)": [1.99], "C5–Ir(s)": [2.18]}, "own_bonds_Å": {"C1–H2": 1.1, "C1–H3": 1.1, "C1–C4": 1.44, "C4–C5": 1.45, "C5–H6": 1.1, "C5–H7": 1.1}, "bader_charge_e": -0.85, "bader_charges_e": {"C1": -0.13, "H2": 0.01, "H3": 0.01, "C4": -0.64, "C5": -0.13, "H6": 0.01, "H7": 0.01}, "work_function_eV": {"clean": 5.22, "with_it": 4.89}, "d_band_centre_of_the_bonded_atoms_when_clean_eV": -1.69, "largest_move_of_a_slab_atom_Å": 0.27, "wavenumbers_cm-1": "77 190 209 357 393 477 530 746 766 920 938 980 982 1156 1252 1429 1435 2948 2949 3012 3014", "poses_and_their_eV_above_it_on_the_structures_mesh": [["C to 1 Ir (×2); C to 1 Al", 0.0], ["C to 1 Al; C to 1 Al and 1 Ir; C to 1 Ir", 0.19], ["C to 1 Al and 1 Ir (×2); C to 1 Ir", 0.33], ["C to 1 Ir (×2); C to 2 Ir", 0.38], ["C to 1 Al and 1 Ir (×2)", 0.51]], "structure_Å": "C1 0.00 0.00 1.97; H2 -0.12 1.04 2.28; H3 0.71 -0.54 2.62; C4 -1.22 -0.68 1.60; C5 -1.45 -2.06 1.96; H6 -2.48 -2.30 2.28; H7 -0.71 -2.55 2.61; Ir(s) 0.57 -0.08 -0.14; Al(s) -2.33 0.09 0.15; Ir(s) -1.20 -2.58 -0.14"}, "run_times": ["a search for a fragment's poses with the learned potential PET-MAD (71 atoms): 337 s on 16 vCPUs (Intel Xeon).", "relaxations with a learned potential, and not DFT (71 atoms): 13 s on one shared H100.", "rev-vdW-DF2 relaxation of a slab, 6 runs (64 to 71 atoms): 18 to 111 s each on 16 vCPUs (AMD EPYC).", "rev-vdW-DF2 single point on a slab, with a search for lower electronic states, 3 runs (64 to 71 atoms): 18 to 173 s each on 16 vCPUs (AMD EPYC).", "r²SCAN+rVV10 single point on a slab, with a search for lower electronic states, 2 runs (64 to 71 atoms): 67 to 280 s each on 16 vCPUs (AMD EPYC, Intel Xeon).", "optB88-vdW single point on a slab, with a search for lower electronic states, 2 runs (64 to 71 atoms): 24 to 73 s each on 16 vCPUs (AMD EPYC).", "RPBE single point on a slab, with a search for lower electronic states, 2 runs (64 to 71 atoms): 18 s each on 16 vCPUs (AMD EPYC).", "rev-vdW-DF2 force constants of an adsorbate by finite differences in the DFT code, 2 runs (71 atoms): 156 to 712 s each on 16 vCPUs (AMD EPYC, Intel Xeon)."]}